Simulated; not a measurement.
{"formula": "Cs2CuHgCl6", "space_group": "I4/mmm", "property": "relaxed structure and formation energy", "method": {"name": "r²SCAN+rVV10", "program": "dft"}, "notes": ["A learned potential took the relaxation's first steps, and DFT finished it. No distortion of lower symmetry was looked for, except any that an order of spins or orbitals brings, so the crystal may be unstable against one.", "The values with spin–orbit coupling rest on a further run, with no atom moved and the spins started along c. All the others leave it out.", "The hull is built from a list of measured and predicted phases of these elements, in the same method. Most of those were relaxed by a learned potential and then loosely by DFT, which in a few left the potential's cell as it was.", "In our tests the cohesive energies of 22 transition metals missed by 0.4 eV per atom on average, and a compound carries its elements' errors in proportion.", "A label such as Cl1 counts that element's sites, in the structure's order.", "The formation energy is relative to bcc Cs, fcc Cu, solid Hg and Cl₂ molecules.", "Our list of phases has no other structure of this formula, so none was compared.", "r²SCAN binds monovalent Cu in halides too weakly against divalent Cu and the metal, by 0.3 to 0.5 eV for each Cu atom in our tests against measurement. So it makes the real CuCl, CuBr and CuI unstable, and halides with less Cu too stable.", "Its gap is called direct or indirect in the zone of the magnetic cell, which is twice as large as the crystal's primitive cell and folds its bands.", "Without a U, the gap in r²SCAN+rVV10 of a compound with moments on an open d shell can be several times too narrow.", "r²SCAN+rVV10 can choose the wrong magnetic order, or give one to a crystal that really has none."], "values": {"formation_energy_eV_per_atom": -1.505, "energy_above_hull_meV_per_atom": 0, "cohesive_energy_eV_per_atom": 2.94, "band_gap_eV": 0.89, "gap_is_direct": false, "least_direct_gap_eV": 0.95, "density_g_per_cm3": 4.42, "volume_Å3_per_atom": 27.88, "magnetic_order": "antiferromagnetic", "kind_of_order_is_decided_in_this_method": true, "net_moment_μB_per_formula_unit": 0.0, "formation_energy_with_spin_orbit_eV_per_atom": -1.503, "band_gap_with_spin_orbit_eV": 0.88, "dimensions_of_bonding": 3, "is_polar": false, "nearest_neighbours_Å": {"Cu–Cl": 2.29, "Hg–Cl": 2.37, "Cs–Cl": 3.66}, "neighbours": {"Cs": "12 Cl (4 at 3.66 and 8 at 3.69 Å) [CsCl₁₂ cuboctahedron]", "Cu": "6 Cl (4 at 2.29 and 2 at 2.85 Å) [CuCl₆ octahedron, uneven bonds]", "Hg": "6 Cl (2 at 2.37 and 4 at 2.88 Å, the nearest two 180° apart)", "Cl1": "1 Hg at 2.37 Å, 1 Cu at 2.85 Å (Hg–Cl–Cu 180°) and 4 Cs at 3.66 Å", "Cl2": "1 Cu at 2.29 Å, 1 Hg at 2.88 Å (Cu–Cl–Hg 180°) and 4 Cs at 3.69 Å"}, "lowest_mixture_of_other_formulas": [{"formula": "CsCuCl3", "space_group": "P6_122", "share_of_atoms": 0.5, "formation_energy_eV_per_atom": -1.479, "structure_is_from": "the Materials Project"}, {"formula": "CsHgCl3", "space_group": "P3_2", "share_of_atoms": 0.5, "formation_energy_eV_per_atom": -1.502, "structure_is_from": "the Materials Project"}], "energy_above_that_mixture_meV_per_atom": -14}, "structure": {"cell": {"a": 7.306, "c": 10.446}, "sites": [["Cs", "4d", 0, 0.5, 0.25], ["Cu", "2a", 0, 0, 0], ["Hg", "2b", 0, 0, 0.5], ["Cl", "4e", 0, 0, 0.2728], ["Cl", "8h", 0.2212, 0.2212, 0]], "relaxed_in": "r²SCAN+rVV10", "before_relaxation": {"source": "a calculated one, made by putting other elements into a structure from the Materials Project or the Crystallography Open Database and relaxing it with the learned potential PET-OMat", "space_group": "I4/mmm", "cell": {"a": 7.49, "c": 10.933}, "sites": [["Cs", "4d", 0, 0.5, 0.25], ["Cu", "2a", 0, 0, 0], ["Hg", "2b", 0, 0, 0.5], ["Cl", "4e", 0, 0, 0.2819], ["Cl", "8h", 0.2168, 0.2168, 0]]}}, "notes_on_the_results": {"notes": ["Through its 6 Cl, Cu shares corners with 6 Hg. Through its 6 Cl, Hg shares corners with 6 Cu. That count leaves out Cs.", "The relaxed crystal is itself among the listed phases, one from Alexandria."], "on_the_method": {"known_error": "On compounds with a large volume per atom in our tests, it missed measured formation enthalpies by 0.06 eV per atom and volumes by 1.7% on average. Its competing phases and elements may have used any of our builds. Put on one zero, their energies agreed within 0.13 meV per atom in nine of ten, but about one magnetic run in fifty ended in another state."}}, "run_times": {"relaxation_and_ground_state": ["The learned potential PET-MAD, first guess at the structure, which DFT may not use (10 atoms): 12 s on 4 vCPUs (Intel Xeon).", "r²SCAN+rVV10 single point, 6 runs: from 10 s (10 atoms, 75 k-points, light settings) to 27 s (10 atoms, 5×5×5 k-mesh, spin-polarised) on 4 vCPUs (Intel Xeon), summing to 2.0 min.", "r²SCAN+rVV10 single point, 5 runs (spin-polarised): from 5 s (10 atoms, 6×6×6 k-mesh) to 19 s (20 atoms, 108 k-points) on 16 vCPUs (AMD EPYC), summing to 39 s.", "r²SCAN+rVV10 relaxation (10 atoms, 75 k-points, spin-polarised, 6 steps): 7 s on 16 vCPUs (AMD EPYC).", "r²SCAN+rVV10 single point with band energies, 4 runs (20 atoms, spin-polarised): from 21 s (108 k-points, bands at 34 k-points) to 89 s (108 k-points, bands at 92 k-points) on 16 vCPUs, summing to 2.8 min.", "r²SCAN+rVV10+SOC single point with band energies (20 atoms, 24 k-points, bands at 14 k-points): 56 s on 16 vCPUs (Intel Xeon).", "Together these used 81 vCPU-minutes."]}}